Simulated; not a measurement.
{"formula": "K2HgSe", "space_group": "Fm-3m", "property": "spin–orbit splittings at the band edges", "method": {"name": "r²SCAN with spin–orbit coupling", "program": "dft", "known_error": "In our tests on 11 semiconductors with no atom heavier than tellurium, r²SCAN's split-off energies were typically 5% under the measured ones (in Carrier and Wei, arXiv:cond-mat/0403409), while its gaps are usually too narrow, and its spin splittings have had only one test against measurement (Sakano et al., arXiv:1205.3005)."}, "notes": ["The bands, and so the gap, were made self-consistent with spin–orbit coupling, with no atom moved.", "The crystal has an inversion, which with time reversal keeps every level twofold, so no band's spins are split.", "The remaining notes are on the crystal's structure and ground state.", "The gap in r²SCAN+rVV10 is typically 20 to 30% too narrow, by our tests.", "With spin–orbit coupling a gap in r²SCAN+rVV10 is usually too narrow, so it needn't be nearer the real one than the gap without."], "values": {"r²SCAN_gap_without_the_coupling_eV": 2.25, "r²SCAN_gap_with_the_coupling_eV": 1.97, "valence_top_at": "L", "conduction_bottom_at": "L", "valence_spin_splitting_meV": 0, "valence_spin_splitting_coefficient_α_eV_Å": 0, "conduction_spin_splitting_meV": 0, "conduction_spin_splitting_coefficient_α_eV_Å": 0}, "structure": {"cell": {"a": 7.853}, "sites": [["K", "8c", 0.25, 0.25, 0.25], ["Hg", "4a", 0, 0, 0], ["Se", "4b", 0.5, 0.5, 0.5]], "relaxed_in": "r²SCAN+rVV10", "starting_structure": "a calculated one from the Alexandria database"}, "ground_state": {"method": "r²SCAN+rVV10", "program": "dft", "energy_above_hull_meV_per_atom": 42, "magnetic_order": "none"}, "notes_on_the_results": {"notes": ["Without the coupling, the conduction edge at L has three levels within 733 meV. With it, the second pair of levels there lies 853 meV higher than the first, and the third 1.25 eV higher. The closest fit to one threefold level has a split-off energy of 820 meV. That doesn't count as a value, since levels so far apart may be unrelated, and fit by chance.", "Without the coupling, the valence edge isn't a threefold level that lies clear of the other bands, so it gets no split-off energy."]}, "run_times": {"this_property": ["r²SCAN single point, 2 runs (4 atoms): 5 s (4×4×4 k-mesh) and 5 s (7×7×7 k-mesh) on 4 vCPUs (Intel Xeon).", "r²SCAN single point with band energies, 2 runs (4 atoms, 4×4×4 k-mesh): 4 s (bands at 17 k-points) and 7 s (bands at 33 k-points) on 4 vCPUs (Intel Xeon).", "r²SCAN+SOC single point with band energies (4 atoms, 4×4×4 k-mesh, with a search for the band edges over many further k-points): 5 s on 16 vCPUs (Intel Xeon).", "Together these used 2.7 vCPU-minutes."]}}